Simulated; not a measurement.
{"formula": "La3AgO6", "space_group": "P2/m", "property": "point defect", "of": {"defect": "La on Ag's site"}, "method": {"name": "HSE06 supercell at one k-point, with the atoms held where r²SCAN left them after a search in PBEsol, and corrected for its size", "program": "VASP 6.6.1, with our DFT code for the band gap and the permittivities, and pydefect 0.10.1 for the correction"}, "notes": ["Charges from +4 to −2 were calculated, in a supercell of 60 atoms whose images lie 10.5 Å apart. There, at one mean-value k-point, away from Γ, VASP relaxed 18 defect structures with PBEsol, and then, with r²SCAN, the best at each charge that the defect held. A relaxation stops, often at its first step in the second functional, once it is predicted to gain under 4 meV more in the first or 8 meV in the second, and that gain is counted. One that runs out of steps may have up to 50 meV left. The size correction (after Kumagai and Oba) uses a static permittivity of 15 to 22 by axis.", "Where La has a partly filled d or f shell, its levels are less sure, since its structures and spins come from semilocal functionals, and a hybrid too can misplace such a shell.", "An electron that might trap itself beside it wasn't sought. This La has no valence electron left to give once the defect's charge is 0, so at +2 the further holes are on the host's atoms. Only the nearest neighbours are listed, so longer bonds may be left out.", "The remaining notes are on the crystal's structure and ground state.", "In our tests on oxides and fluorides of Cu or Ag that is beyond divalent, the gap in r²SCAN was typically 45 to 65% narrower than HSE06's, which may itself be too wide."], "caution": "Some of these results are doubtful; see the notes after them.", "values": {"host_band_gap_eV": 2.47, "stable_charges": [3, 2, 0], "further_charges_may_be_stable": true, "transition_levels": [{"charges": "+3/+2", "above_valence_band_eV": 0.54, "below_conduction_band_eV": 1.93}, {"charges": "+2/0", "above_valence_band_eV": 0.98, "below_conduction_band_eV": 1.48}]}, "structure": {"cell": {"a": 3.979, "b": 5.754, "c": 6.978, "beta": 104.16}, "sites": [["Ag", "1a", 0, 0, 0], ["La", "1c", 0, 0, 0.5], ["La", "2n", 0.3854, 0.5, 0.2258], ["O", "2l", 0.5, 0.2538, 0.5], ["O", "4o", 0.1375, 0.2487, 0.8332]], "relaxed_in": "r²SCAN", "starting_structure": "a calculated one, made by putting other elements into a structure from the Materials Project or the Crystallography Open Database and relaxing it with the learned potential PET-OMat"}, "ground_state": {"method": "r²SCAN", "program": "our DFT code", "energy_above_hull_meV_per_atom": 0, "magnetic_order": "none"}, "notes_on_the_results": {"notes": ["VASP then ran HSE06 on six of the defect's structures and on the perfect cell, with the atoms held. Those are the states that were stable in r²SCAN or might become so, with any other spin that lay lowest in PBEsol but that neither of the two could hold, and the hybrid hasn't tested any other charge. The valence-band top is the perfect cell's highest level, moved by r²SCAN's step from its k-point to the true top, and the gap of 2.5 eV is HSE06's by our DFT code.", "A charge of −1 isn't counted, since its last carriers may belong to the host, and stay near the defect only in so small a cell. But it may be a real state of the defect.", "As the Fermi level rises through the gap, the defect's charge seems to go from +3 to +2, then 0, then −1. (+3/+2) lies 0.54 eV above the valence-band top and 1.93 eV below the conduction-band bottom. (+2/0) lies 0.98 eV above the valence-band top and 1.48 eV below the conduction-band bottom. It takes more than one electron at once (negative U), and there the charge +1 lies 0.32 eV higher. (0/−1) isn't settled, and came out 2.15 eV above the valence-band top and 0.32 eV below the conduction-band bottom.", "Counting from the valence-band top, the study from r²SCAN's energies, in the same gap, has (+3/+2) at 0.57 eV; (+2/0) at 0.83 eV.", "At a charge of 0, it has 6 O at 2.27 to 2.68 Å, where Ag had 4 O at 2.00 Å, and lies 0.8 Å off the site. At a charge of −1, with one unpaired electron and 40% of the atoms' spin on one Ag, it has 6 O at 2.27 to 2.70 Å, where Ag had 4 O at 2.00 Å, and lies 0.9 Å off the site. At a charge of +2, it has 6 O at 2.24 to 2.66 Å, where Ag had 4 O at 2.00 Å, and lies 1.1 Å off the site, and one O atom has moved 0.8 Å off its site, and two O have formed a bond of 1.52 Å. At a charge of +3, with one unpaired electron and 92% of the atoms' spin on two O, it has 6 O at 2.24 to 2.57 Å, where Ag had 4 O at 2.00 Å, and lies 1.2 Å off the site, and 2 O atoms have moved 0.6 to 0.8 Å off their sites, and two O have formed a bond of 1.51 Å.", "At a charge of +2, HSE06 leaves a force of 0.8 eV/Å, net of any in the perfect cell, on an atom, so that state might gain up to some tenths of an eV by relaxing.", "In the study in r²SCAN, but for the move of the valence-band top to HSE06's, the last hole at a charge of +3 and +2 is bound hardly more deeply, if at all, than one that traps itself in the perfect crystal, which gains 0.34 eV with its self-interaction avoided. So it may belong or pass to the host, and those charges may not be stable. HSE06 often makes so wide a gap too narrow, by a few tenths of an eV or, in the widest, by over 2 eV, so levels may lie further from one edge or both than is given, and one just inside the true gap may be missed.", "The remaining notes are on the crystal's structure and ground state.", "The crystal's relaxation began in space group P-1 with 10 atoms in the primitive cell, and ended within 0.03 Å of the higher symmetry of space group P2/m."], "on_the_method": {"known_error": "This sort of defect wasn't checked systematically, but donors' levels deeper than 0.1 eV were 0.3 eV from measured ones on average, and anion vacancies' 0.5 eV."}}, "run_times": {"this_property": ["Our DFT code, r²SCAN single point (10 atoms, 60 k-points): 18 s on 4 vCPUs (Intel Xeon).", "Our DFT code, r²SCAN single point (10 atoms, 256 k-points): 6 s on 16 vCPUs (AMD EPYC).", "Our DFT code, HSE06 single point with band energies (10 atoms, 108 k-points, bands at 4 k-points): 3.4 min on 16 vCPUs (Intel Xeon).", "Our DFT code, r²SCAN single point with band energies (10 atoms, 128 k-points, bands at 4 k-points): 22 s on 4 vCPUs (Intel Xeon).", "Our DFT code, r²SCAN DFPT Γ-point phonons, permittivity and Born charges with their ground state (10 atoms, 90 k-points, further k-points of its own for the field's response): 38 s on 16 vCPUs (AMD EPYC).", "pydefect, finite-size charge corrections, 31 runs: 2 to 4 s each on 4 vCPUs, summing to 80 s.", "Its runs, timed or not, include those on the perfect crystal, and the semilocal search for the defect's structures."]}}